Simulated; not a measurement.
{"formula": "NiSnSbO6", "space_group": "C2/c", "property": "altermagnetism and spin splitting", "method": {"name": "r²SCAN+U (U = 2.4 eV on Ni)", "program": "dft", "known_error": "Its classing of a given order agreed with a second analysis for all 137 antiferromagnets in our tests, so it is as sure as the calculated order and structure."}, "notes": ["These values belong to the calculated collinear order, which may well not be the real one, and another order would have others.", "The values leave out spin–orbit coupling.", "The remaining notes are on the crystal's structure and ground state.", "In our tests on oxides, the gap in r²SCAN with a U missed measured ones by 0.5 eV on average, and was about as often too wide as too narrow.", "r²SCAN+U can choose the wrong magnetic order, or give one to a crystal that really has none."], "caution": "The crystal's structure or ground state is in some doubt; see the notes after the results.", "values": {"is_altermagnet": false, "largest_spin_moment_within_a_sphere_μB": 1.75}, "structure": {"cell": {"a": 5.377, "b": 9.015, "c": 8.562, "beta": 94.18}, "sites": [["Ni", "4a", 0, 0, 0], ["Sn", "4e", 0, 0.3281, 0.25], ["Sb", "4e", 0, 0.6733, 0.25], ["O", "8f", 0.1322, 0.4945, 0.6176], ["O", "8f", 0.1582, 0.1702, 0.63], ["O", "8f", 0.1736, 0.1641, 0.1313]], "relaxed_in": "r²SCAN+U (U = 2.4 eV on Ni)", "starting_structure": "a calculated one from the Alexandria database"}, "ground_state": {"method": "r²SCAN+U", "program": "dft", "energy_above_hull_meV_per_atom": 207, "magnetic_order": "antiferromagnetic", "kind_of_order_is_decided_in_this_method": false}, "notes_on_the_results": {"notes": ["In the calculated order, spins are parallel out to 4.28 Å, and opposed in all of the Ni–Ni pairs at 5.25 Å and in none at 5.38 Å. The real crystal's pattern can be another.", "It isn't an altermagnet, since a translation takes one spin's atoms to the other's, which makes the two spins' bands the same at every k-point. None of the orders that were searched is one.", "The remaining notes are on the crystal's structure and ground state.", "The crystal's relaxation began in space group P-31c with 18 atoms in the primitive cell, and didn't keep that symmetry.", "Against the structure on which the magnetic orders were first compared, the lowest one's relaxation strains the crystal by up to 4.7% and shifts atoms by up to 0.16 Å."]}}